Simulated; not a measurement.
{"formula": "Ca2PdCuSb2", "space_group": "P-6m2", "property": "Bader charges", "method": {"name": "r²SCAN, with Bader's analysis of the density", "program": "our DFT code", "known_error": "In our tests on over 100 crystals, our DFT code's and VASP's mean charges of an element differed by 0.01 e in the median, and by about 0.3 e at most, in perchlorates, where our DFT code's match a calculation with all the electrons."}, "notes": ["Sites are numbered by element in the order of the structure's list, and are given only where an element's atoms differ by 0.05 e or more.", "A Bader charge is not an oxidation state: in a salt it's usually smaller, and in an alloy it also counts how the atoms share the space.", "Our own script averages the atoms' charges, and gives any maximum of the density on a bond between two like atoms of a non-metal or metalloid to those atoms.", "Electrons between the atoms, as in an electride, count as an atom's unless the density has a maximum there.", "The values leave out spin–orbit coupling."], "structure": {"cell": {"a": 4.446, "c": 8.506}, "sites": [["Ca", "2g", 0, 0, 0.2489], ["Pd", "1c", "1/3", "2/3", 0], ["Cu", "1f", "2/3", "1/3", 0.5], ["Sb", "1d", "1/3", "2/3", 0.5], ["Sb", "1e", "2/3", "1/3", 0]], "relaxed_in": "r²SCAN", "starting_structure": "a calculated one from the Open Quantum Materials Database"}, "values": {"mean_charges_e": {"Ca": 1.45, "Pd": -0.85, "Cu": -0.27, "Sb": -0.89}, "charges_of_unlike_sites_e": {"Sb1": -1.1, "Sb2": -0.67}, "mean_basin_volumes_Å3": {"Ca": 14.7, "Pd": 25.8, "Cu": 20.1, "Sb": 35.1}}, "ground_state": {"method": "r²SCAN", "program": "our DFT code", "energy_above_hull_meV_per_atom": 29, "magnetic_order": "none"}, "run_times": {"this_property": ["Our DFT code, r²SCAN single point with Bader charges (6 atoms, 726 k-points): 19 s on 4 vCPUs (AMD EPYC)."]}}